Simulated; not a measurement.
{"formula": "Cr5B2P", "space_group": "I4/mcm", "property": "magnetocrystalline anisotropy and orbital moments", "method": {"name": "r²SCAN with spin–orbit coupling, in the projected form, by second variation, summed by tetrahedra, without the spins' canting", "program": "dft", "known_error": "On 20 ferromagnetic metals in our tests, given their measured structures and orders, it had the measured easy direction for 16 and the anisotropy constant within a factor of two for 10, but another order can reverse its sign. r²SCAN has no unique form for spins that can tilt. On 60 random magnets with small cells, in the DFT code but with smearing, older PAW data and coarser k-meshes, the spin–orbit part in its multicollinear form, which we trust less, differed from the projected form's by a median of 21%, and had the other sign for 6."}, "notes": ["The anisotropy is for 0 K, and includes the dipolar energy. We haven't tested the orbital moments against measurements.", "The remaining notes are on the crystal's structure and ground state.", "r²SCAN puts the magnetic metals Cr, Fe and Co too low in energy beside many of their compounds, so one that has been made can seem unstable, most of all where that element is among its competing phases.", "r²SCAN can give a metal moments that are too large, or that the real one lacks, and can choose the wrong order."], "caution": "The crystal's structure or ground state is in some doubt; see the notes after the results.", "values": {"anisotropy_constant_MJ_per_m3": -0.1, "anisotropy_energy_meV_per_magnetic_atom": -0.01, "easy_plane_at_right_angles_to": "c", "direction_is_clear_of_the_k_point_error": true, "field_that_turns_it_out_of_the_plane_T": 0.42, "spin_magnetisation_T": 0.59, "orbital_moments_μB": {"spins along c": {"Cr1": -0.003, "Cr2": 0.002}, "spins along a": {"Cr1": -0.006, "Cr2": 0.003}}}, "structure": {"cell": {"a": 5.594, "c": 10.285}, "sites": [["Cr", "4c", 0, 0, 0], ["Cr", "16l", 0.1711, 0.6711, 0.138], ["B", "8h", 0.3836, 0.8836, 0], ["P", "4a", 0, 0, 0.25]], "relaxed_in": "r²SCAN", "starting_structure": "a calculated one from the Materials Project"}, "ground_state": {"method": "r²SCAN", "program": "dft", "energy_above_hull_meV_per_atom": 11, "magnetic_order": "ferrimagnetic", "kind_of_order_is_decided_in_this_method": false}, "notes_on_the_results": {"notes": ["In the calculated order, spins are opposed in all of the Cr1–Cr2 pairs at 2.51 Å and in none of the Cr2–Cr2 pairs at 2.62 Å. An element's sites are numbered as they come in the structure. The real crystal's pattern can be another.", "Spin–orbit coupling is added to the collinear state by second variation. In r²SCAN the spin moments within atomic spheres are Cr1 −1.24, Cr2 1.30, B −0.07, P −0.06 μB.", "The spins lie in the plane at right angles to c. Along c they cost 0.0100 meV per magnetic atom more, so K = −0.100 MJ/m³, to within about 0.017 from the k-points and how they are summed.", "In meV per magnetic atom, the energy along a less that along c is made of −0.0052 from spin–orbit coupling in second variation with smearing, −0.0034 from removing the smearing and −0.0014 from the dipolar fields between the atoms (without a sample's shape). Half the change in each element's spin–orbit energy is Cr −0.0048, B +0.0001, P −0.0001. That splits what two elements cause together equally between them, and would add up to the first part if second order were exact. The shares leave out what removing the smearing adds, so they are at best a rough guide to which element causes the anisotropy.", "Orbital moments are means over a site's atoms, projected on orthogonalised (Löwdin) atomic orbitals, in second variation, and positive where parallel to the atom's spin.", "As a magnet it has no easy axis, and so no magnetic hardness.", "The dipolar part is summed over the spin density of the run without spin–orbit coupling. It leaves out each atom's field on itself, taking an atom to be all the points that lie nearest to it. With touching spheres as the atoms, it would be −0.0020 meV per magnetic atom, in place of −0.0014.", "In its projected form, r²SCAN sees the spin density only along the direction that is being tested, so a tilt of the spins away from that direction has no exchange field. Symmetry lets the spins cant when they lie along some of these directions. The projected form leaves out the energy of that canting, which can exceed the whole anisotropy, and reverse its sign.", "The finest k-mesh has 1,960 points. The directions' energies are summed on it by tetrahedra, which have no smearing but converge more slowly with the k-mesh. The density, the spin and orbital moments and the elements' shares have a Gaussian smearing of 0.1 eV. The PAW data and the cutoff, of 528 eV, are the defaults of the DFT code.", "The remaining notes are on the crystal's structure and ground state.", "The magnetic order is undecided, since the lowest states are too close to rank with confidence."]}, "run_times": {"this_property": ["r²SCAN single point (16 atoms, 245 k-points, spin-polarised): 30 s on 4 vCPUs (Intel Xeon).", "NumPy and SciPy, dipolar sum over the spin density: 11 s on 4 vCPUs (Intel Xeon).", "r²SCAN single point with force-theorem magnetic anisotropy, continued from the converged state (16 atoms, 245 k-points, 1,960-point k-mesh for the non-self-consistent bands, spin-polarised): 5.2 min on 4 vCPUs (Intel Xeon).", "Together these used 24 vCPU-minutes."]}}